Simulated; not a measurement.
{"formula": "La2YCo2", "space_group": "C2/c", "property": "altermagnetism and spin splitting", "method": {"name": "r²SCAN", "program": "The DFT code and BoltzTraP2 26.3.1", "known_error": "Its classing of a given order agreed with a second analysis for all 137 antiferromagnets in our tests, and r²SCAN overstated the largest splitting by 40% in the one metal that we set against photoemission (Yang et al., arXiv:2405.12575)."}, "notes": ["The remaining notes are on the crystal's structure and ground state.", "r²SCAN puts the magnetic metals Cr, Fe and Co too low in energy beside many of their compounds, so one that has been made can seem unstable, most of all where that element is among its competing phases.", "r²SCAN can give a metal moments that are too large, or that the real one lacks, and can choose the wrong order."], "values": {"is_altermagnet": true, "largest_spin_moment_within_a_sphere_μB": 0.85, "wave_type": "d", "mean_splitting_in_the_top_1_eV_of_filled_states_eV": 0.066, "mean_splitting_in_the_bottom_1_eV_of_empty_states_eV": 0.069, "largest_splitting_in_those_filled_states_eV": 0.341, "largest_spin_polarisation_of_a_current_percent": null, "is_clearly_below_other_sorts_of_order": false, "best_other_order_less_best_altermagnet_meV_per_magnetic_atom": -2.9}, "structure": {"cell": {"a": 11.376, "b": 6.395, "c": 7.373, "beta": 108.8}, "sites": [["La", "8f", 0.1647, 0.1061, 0.1537], ["Y", "4e", 0, 0.5432, 0.25], ["Co", "8f", 0.1749, 0.3388, 0.5423]], "relaxed_in": "r²SCAN", "starting_structure": "a calculated one from the Alexandria database"}, "ground_state": {"method": "r²SCAN", "program": "dft", "energy_above_hull_meV_per_atom": 124, "magnetic_order": "antiferromagnetic"}, "notes_on_the_results": {"notes": ["In the calculated order, spins are parallel out to 2.30 Å, and opposed in all of the Co–Co pairs at 4.22 Å and in none at 4.35 Å. The real crystal's pattern can be another.", "It is an altermagnet, of d-wave type. No translation or inversion takes one spin's atoms to the other's, but a twofold rotation does. So the two spins' bands are split, with a sign that changes across two surfaces through Γ. Of the orders that were searched, the best that isn't an altermagnet lies 10 meV per Co higher. That compares the best order of each sort on the structure and k-points of the search's rougher runs, and so leaves out what each gains by relaxing. An order that alternates from cell to cell is no altermagnet. For each of the 5 distinct ways to double the cell, the one that is most like this order was also run, with no atom moved from this order's own relaxed structure. The lowest of those, which alternates across the (1 1 −1) planes, lies within 4 meV per Co of it, which is too close to rank. The energy that is given for the best other order counts the lowest of the doubled cells too.", "The splittings leave out spin–orbit coupling, and are between each band and the same band of the other spin at its k-point. A mean splitting is over a mesh of 251 k-points that is skewed to keep off the planes where symmetry allows no splitting. The largest splitting found in the top 1 eV of the filled states is 0.34 eV, between −0.05 and +0.29 eV from the Fermi level, at a point near k = (0.65, 0.31, 0.26). Bands are paired in order of energy, which understates a splitting where they cross. By BoltzTraP2, at 300 K and with one relaxation time for both spins, a current is polarised by 2% at most, which is less than the k-mesh resolves. Here k is in the reciprocal axes of the conventional cell."]}, "run_times": {"this_property": ["r²SCAN single point with band energies (10 atoms, 384 k-points, bands at 125 k-points, spin-polarised): 98 s on 16 vCPUs (AMD EPYC).", "BoltzTraP2, band interpolation and Boltzmann transport for one spin (10 atoms, 8 bands, 488 irreducible k-points): 4 s on 16 vCPUs (AMD EPYC).", "r²SCAN single point, 6 runs (spin-polarised): from 33 s (10 atoms, 6×6×6 k-mesh) to 2.8 min (20 atoms, 108 k-points) on 16 vCPUs (AMD EPYC), summing to 10 min.", "Together these used 3.1 vCPU-hours."]}}